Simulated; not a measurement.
{"material": "amorphous Dy₀.₈Mg₀.₂O₁.₄ on GaN", "family": "amorphous insulators on GaN and silicon carbide", "design": {"channel": "GaN", "host": "Dy", "guest": "Mg", "share": 0.2, "nitrogen": 0}, "what": "one periodic stack of amorphous Dy₀.₈Mg₀.₂O₁.₄ and GaN(0001), with two interfaces", "formula": "Dy36Ga120Mg9H18N120O72", "method": "Quenched from the melt with the learned potential PET-MAD, and partly relaxed in r²SCAN (our DFT code) with the channel's inner planes held. The barriers use this stack's line-up, HSE06 edges for the channel, and dielectric-dependent PBE0 edges for the vibrating glass. The channel is two mirrored halves, whose backs are capped with hydrogen and face each other across a gap.", "check_against_measurements": {"summary": "Barriers for holes were compared with 18 photoemission values from three groups, mostly of simple oxides on GaN. A change of insulator within one group's values was 0.63 eV off, against 1.03 eV for predicting no change, but among the metal oxides alone it was hardly better than predicting no change. Barriers for electrons failed the same check (1.6 eV off, no better than no change), and oxynitrides, the interface's own dipole and the other properties are unchecked.", "properties": {"barrier for holes": {"bar": "missed, with an error in a change of 0.63 eV, where 0.5 was allowed and predicting no change gives 1.03", "least_change_taken_as_resolved": "0.65 eV"}}, "failed": {"barrier for electrons": "an error in a change of 1.63 eV, against a bar of 0.50 and 1.60 for predicting no change"}}, "caveats": ["The learned potential treated Dy as Y. DFT has Dy with its 4f shell in the core, so the edges leave out any 4f levels.", "The hybrid's gaps of these glasses can miss those of real films by about 2 eV either way. Silica's is 9.9 eV against a measured 8.9 (Afanas'ev and Stesmans, 2000), and MgO's barriers on GaN are 2.3 eV for holes and 0.1 for electrons, against a measured 1.2 and 2.8 (Supardan and colleagues, 2019)."], "caution": "Some of these results are doubtful; see the notes after them.", "quench_ps": 13.8, "barriers_ev": {"electrons": 2.03, "holes": 0.238}, "r2scan_gap_at_one_k_point_ev": 2.055, "largest_force_left_ev_angstrom": 0.265, "structure_from_learned_potential": {"lattice_angstrom": [[9.567, 5.524, 0.0], [-9.567, 5.524, 0.0], [0.0, 0.0, 47.429]], "sites_fractional": [["Ga", 0.995, 0.4941, 0.5944], ["Ga", 0.1597, 0.8265, 0.5937], ["Ga", 0.0009, 0.9981, 0.5942], ["Ga", 0.165, 0.3329, 0.5911], ["Ga", 0.3294, 0.6665, 0.5944], ["Ga", 0.3347, 0.1713, 0.5836], ["Ga", 0.4957, 0.5049, 0.5922], ["Ga", 0.6732, 0.836, 0.5915], ["Ga", 0.502, 0.0027, 0.5827], ["Ga", 0.6657, 0.3322, 0.5897], ["Ga", 0.8315, 0.6624, 0.5941], ["Ga", 0.8369, 0.1659, 0.59], ["N", 0.1638, 0.664, 0.5794], ["N", 0.3309, 0.9994, 0.5789], ["N", 0.165, 0.1645, 0.5776], ["N", 0.3303, 0.5029, 0.5781], ["N", 0.4989, 0.8326, 0.5788], ["N", 0.4996, 0.3384, 0.577], ["N", 0.6667, 0.6656, 0.5786], ["N", 0.8389, 0.0004, 0.5774], ["N", 0.669, 0.1666, 0.5759], ["N", 0.8329, 0.4997, 0.5781], ["N", 0.9972, 0.831, 0.5791], ["N", 0.0012, 0.3352, 0.5773], ["Ga", 0.1658, 0.6651, 0.538], ["Ga", 0.3304, 0.9978, 0.5353], ["Ga", 0.1633, 0.1661, 0.5361], ["Ga", 0.3329, 0.5005, 0.5372], ["Ga", 0.4998, 0.8299, 0.5364], ["Ga", 0.502, 0.3365, 0.5356], ["Ga", 0.6677, 0.6663, 0.5374], ["Ga", 0.8346, 1.0, 0.5368], ["Ga", 0.6696, 0.1689, 0.535], ["Ga", 0.8352, 0.5018, 0.5373], ["Ga", 0.9985, 0.8328, 0.5379], ["Ga", 0.0005, 0.3349, 0.5368], ["N", 0.0, 0.5, 0.5233], ["N", 0.1667, 0.8333, 0.5233], ["N", 0.0, 0.0, 0.5233], ["N", 0.1667, 0.3333, 0.5233], ["N", 0.3333, 0.6667, 0.5233], ["N", 0.3333, 0.1667, 0.5233], ["N", 0.5, 0.5, 0.5233], ["N", 0.6667, 0.8333, 0.5233], ["N", 0.5, 0.0, 0.5233], ["N", 0.6667, 0.3333, 0.5233], ["N", 0.8333, 0.6667, 0.5233], ["N", 0.8333, 0.1667, 0.5233], ["Ga", 0.0, 0.5, 0.4821], ["Ga", 0.1667, 0.8333, 0.4821], ["Ga", 0.0, 0.0, 0.4821], ["Ga", 0.1667, 0.3333, 0.4821], ["Ga", 0.3333, 0.6667, 0.4821], ["Ga", 0.3333, 0.1667, 0.4821], ["Ga", 0.5, 0.5, 0.4821], ["Ga", 0.6667, 0.8333, 0.4821], ["Ga", 0.5, 0.0, 0.4821], ["Ga", 0.6667, 0.3333, 0.4821], ["Ga", 0.8333, 0.6667, 0.4821], ["Ga", 0.8333, 0.1667, 0.4821], ["N", 0.1667, 0.6667, 0.4686], ["N", 0.3333, 1.0, 0.4686], ["N", 0.1667, 0.1667, 0.4686], ["N", 0.3333, 0.5, 0.4686], ["N", 0.5, 0.8333, 0.4686], ["N", 0.5, 0.3333, 0.4686], ["N", 0.6667, 0.6667, 0.4686], ["N", 0.8333, 1.0, 0.4686], ["N", 0.6667, 0.1667, 0.4686], ["N", 0.8333, 0.5, 0.4686], ["N", 0.0, 0.8333, 0.4686], ["N", 1.0, 0.3333, 0.4686], ["Ga", 0.1667, 0.6667, 0.4273], ["Ga", 0.3333, 1.0, 0.4273], ["Ga", 0.1667, 0.1667, 0.4273], ["Ga", 0.3333, 0.5, 0.4273], ["Ga", 0.5, 0.8333, 0.4273], ["Ga", 0.5, 0.3333, 0.4273], ["Ga", 0.6667, 0.6667, 0.4273], ["Ga", 0.8333, 1.0, 0.4273], ["Ga", 0.6667, 0.1667, 0.4273], ["Ga", 0.8333, 0.5, 0.4273], ["Ga", 0.0, 0.8333, 0.4273], ["Ga", 1.0, 0.3333, 0.4273], ["N", 0.0, 0.5, 0.4138], ["N", 0.1667, 0.8333, 0.4138], ["N", 0.0, 0.0, 0.4138], ["N", 0.1667, 0.3333, 0.4138], ["N", 0.3333, 0.6667, 0.4138], ["N", 0.3333, 0.1667, 0.4138], ["N", 0.5, 0.5, 0.4138], ["N", 0.6667, 0.8333, 0.4138], ["N", 0.5, 0.0, 0.4138], ["N", 0.6667, 0.3333, 0.4138], ["N", 0.8333, 0.6667, 0.4138], ["N", 0.8333, 0.1667, 0.4138], ["Ga", 0.0, 0.5, 0.3725], ["Ga", 0.1667, 0.8333, 0.3725], ["Ga", 0.0, 0.0, 0.3725], ["Ga", 0.1667, 0.3333, 0.3725], ["Ga", 0.3333, 0.6667, 0.3725], ["Ga", 0.3333, 0.1667, 0.3725], ["Ga", 0.5, 0.5, 0.3725], ["Ga", 0.6667, 0.8333, 0.3725], ["Ga", 0.5, 0.0, 0.3725], ["Ga", 0.6667, 0.3333, 0.3725], ["Ga", 0.8333, 0.6667, 0.3725], ["Ga", 0.8333, 0.1667, 0.3725], ["N", 0.1667, 0.6667, 0.359], ["N", 0.3333, 1.0, 0.359], ["N", 0.1667, 0.1667, 0.359], ["N", 0.3333, 0.5, 0.359], ["N", 0.5, 0.8333, 0.359], ["N", 0.5, 0.3333, 0.359], ["N", 0.6667, 0.6667, 0.359], ["N", 0.8333, 1.0, 0.359], ["N", 0.6667, 0.1667, 0.359], ["N", 0.8333, 0.5, 0.359], ["N", 0.0, 0.8333, 0.359], ["N", 1.0, 0.3333, 0.359], ["H", 0.3333, 1.0, 0.3375], ["H", 0.1667, 0.1667, 0.3375], ["H", 0.3333, 0.5, 0.3375], ["H", 0.5, 0.8333, 0.3375], ["H", 0.6667, 0.6667, 0.3375], ["H", 0.6667, 0.1667, 0.3375], ["H", 0.8333, 0.5, 0.3375], ["H", 0.0, 0.8333, 0.3375], ["H", 1.0, 0.3333, 0.3375], ["Ga", 0.0063, 0.5036, 0.9989], ["Ga", 0.1705, 0.8344, 0.9981], ["Ga", 0.0029, 0.003, 0.9968], ["Ga", 0.1687, 0.3326, 0.9986], ["Ga", 0.3356, 0.6652, 0.9995], ["Ga", 0.3407, 0.167, 0.0015], ["Ga", 0.4985, 0.5014, 1.0], ["Ga", 0.6699, 0.8352, 0.008], ["Ga", 0.5035, 0.9964, 0.0003], ["Ga", 0.665, 0.3348, 0.0079], ["Ga", 0.8394, 0.6749, 0.998], ["Ga", 0.8362, 0.1728, 0.9973], ["N", 0.1697, 0.6693, 0.0131], ["N", 0.3372, 0.9977, 0.0138], ["N", 0.1695, 0.1656, 0.0125], ["N", 0.3326, 0.4984, 0.0139], ["N", 0.5012, 0.8307, 0.0151], ["N", 0.5016, 0.3385, 0.0157], ["N", 0.6698, 0.6672, 0.0137], ["N", 0.8368, 0.0057, 0.0124], ["N", 0.6684, 0.1677, 0.0134], ["N", 0.8358, 0.5037, 0.0122], ["N", 0.0045, 0.8381, 0.0125], ["N", 0.0023, 0.3346, 0.0129], ["Ga", 0.1674, 0.6677, 0.0542], ["Ga", 0.333, 0.9989, 0.0546], ["Ga", 0.1666, 0.1667, 0.054], ["Ga", 0.3325, 0.4994, 0.0546], ["Ga", 0.498, 0.8323, 0.056], ["Ga", 0.4984, 0.3338, 0.0564], ["Ga", 0.667, 0.6645, 0.0554], ["Ga", 0.8367, 0.0033, 0.0549], ["Ga", 0.6671, 0.1647, 0.0553], ["Ga", 0.8363, 0.5028, 0.055], ["Ga", 0.0016, 0.8348, 0.0538], ["Ga", 0.0011, 0.334, 0.054], ["N", 0.0, 0.5, 0.0683], ["N", 0.1667, 0.8333, 0.0683], ["N", 0.0, 0.0, 0.0683], ["N", 0.1667, 0.3333, 0.0683], ["N", 0.3333, 0.6667, 0.0683], ["N", 0.3333, 0.1667, 0.0683], ["N", 0.5, 0.5, 0.0683], ["N", 0.6667, 0.8333, 0.0683], ["N", 0.5, 0.0, 0.0683], ["N", 0.6667, 0.3333, 0.0683], ["N", 0.8333, 0.6667, 0.0683], ["N", 0.8333, 0.1667, 0.0683], ["Ga", 0.0, 0.5, 0.1095], ["Ga", 0.1667, 0.8333, 0.1095], ["Ga", 0.0, 0.0, 0.1095], ["Ga", 0.1667, 0.3333, 0.1095], ["Ga", 0.3333, 0.6667, 0.1095], ["Ga", 0.3333, 0.1667, 0.1095], ["Ga", 0.5, 0.5, 0.1095], ["Ga", 0.6667, 0.8333, 0.1095], ["Ga", 0.5, 0.0, 0.1095], ["Ga", 0.6667, 0.3333, 0.1095], ["Ga", 0.8333, 0.6667, 0.1095], ["Ga", 0.8333, 0.1667, 0.1095], ["N", 0.1667, 0.6667, 0.123], ["N", 0.3333, 1.0, 0.123], ["N", 0.1667, 0.1667, 0.123], ["N", 0.3333, 0.5, 0.123], ["N", 0.5, 0.8333, 0.123], ["N", 0.5, 0.3333, 0.123], ["N", 0.6667, 0.6667, 0.123], ["N", 0.8333, 1.0, 0.123], ["N", 0.6667, 0.1667, 0.123], ["N", 0.8333, 0.5, 0.123], ["N", 0.0, 0.8333, 0.123], ["N", 1.0, 0.3333, 0.123], ["Ga", 0.1667, 0.6667, 0.1643], ["Ga", 0.3333, 1.0, 0.1643], ["Ga", 0.1667, 0.1667, 0.1643], ["Ga", 0.3333, 0.5, 0.1643], ["Ga", 0.5, 0.8333, 0.1643], ["Ga", 0.5, 0.3333, 0.1643], ["Ga", 0.6667, 0.6667, 0.1643], ["Ga", 0.8333, 1.0, 0.1643], ["Ga", 0.6667, 0.1667, 0.1643], ["Ga", 0.8333, 0.5, 0.1643], ["Ga", 0.0, 0.8333, 0.1643], ["Ga", 1.0, 0.3333, 0.1643], ["N", 0.0, 0.5, 0.1778], ["N", 0.1667, 0.8333, 0.1778], ["N", 0.0, 0.0, 0.1778], ["N", 0.1667, 0.3333, 0.1778], ["N", 0.3333, 0.6667, 0.1778], ["N", 0.3333, 0.1667, 0.1778], ["N", 0.5, 0.5, 0.1778], ["N", 0.6667, 0.8333, 0.1778], ["N", 0.5, 0.0, 0.1778], ["N", 0.6667, 0.3333, 0.1778], ["N", 0.8333, 0.6667, 0.1778], ["N", 0.8333, 0.1667, 0.1778], ["Ga", 0.0, 0.5, 0.219], ["Ga", 0.1667, 0.8333, 0.219], ["Ga", 0.0, 0.0, 0.219], ["Ga", 0.1667, 0.3333, 0.219], ["Ga", 0.3333, 0.6667, 0.219], ["Ga", 0.3333, 0.1667, 0.219], ["Ga", 0.5, 0.5, 0.219], ["Ga", 0.6667, 0.8333, 0.219], ["Ga", 0.5, 0.0, 0.219], ["Ga", 0.6667, 0.3333, 0.219], ["Ga", 0.8333, 0.6667, 0.219], ["Ga", 0.8333, 0.1667, 0.219], ["N", 0.1667, 0.6667, 0.2325], ["N", 0.3333, 1.0, 0.2325], ["N", 0.1667, 0.1667, 0.2325], ["N", 0.3333, 0.5, 0.2325], ["N", 0.5, 0.8333, 0.2325], ["N", 0.5, 0.3333, 0.2325], ["N", 0.6667, 0.6667, 0.2325], ["N", 0.8333, 1.0, 0.2325], ["N", 0.6667, 0.1667, 0.2325], ["N", 0.8333, 0.5, 0.2325], ["N", 0.0, 0.8333, 0.2325], ["N", 1.0, 0.3333, 0.2325], ["H", 0.3333, 1.0, 0.254], ["H", 0.1667, 0.1667, 0.254], ["H", 0.3333, 0.5, 0.254], ["H", 0.5, 0.8333, 0.254], ["H", 0.6667, 0.6667, 0.254], ["H", 0.6667, 0.1667, 0.254], ["H", 0.8333, 0.5, 0.254], ["H", 0.0, 0.8333, 0.254], ["H", 1.0, 0.3333, 0.254], ["O", 0.7315, 0.9713, 0.9151], ["O", 0.2107, 0.3519, 0.9055], ["O", 0.8889, 0.9979, 0.6894], ["Dy", 0.8731, 0.9092, 0.7749], ["Dy", 0.328, 0.344, 0.8152], ["Dy", 0.8289, 0.3664, 0.9368], ["O", 0.7062, 0.7161, 0.7928], ["O", 0.0859, 0.7133, 0.8019], ["Dy", 0.6077, 0.4393, 0.655], ["O", 0.0149, 0.589, 0.7095], ["O", 0.463, 0.9498, 0.905], ["O", 0.8198, 0.8037, 0.846], ["Dy", 0.7793, 0.4623, 0.7194], ["Dy", 0.23, 0.1508, 0.8769], ["O", 0.3673, 0.4949, 0.7016], ["O", 0.2327, 0.6761, 0.7554], ["O", 0.6381, 0.2986, 0.6264], ["Dy", 0.4411, 0.8487, 0.7633], ["Mg", 0.6508, 0.0322, 0.8813], ["O", 0.4019, 0.1882, 0.9652], ["O", 0.8821, 0.0728, 0.745], ["O", 0.2445, 0.5785, 0.8491], ["O", 0.1398, 0.2508, 0.8469], ["O", 0.0227, 0.8852, 0.7478], ["Dy", 0.2157, 0.0173, 0.6605], ["O", 0.693, 0.6098, 0.6886], ["O", 0.5747, 0.8203, 0.8653], ["Dy", 0.5085, 0.8135, 0.9315], ["Dy", 0.9839, 0.168, 0.6564], ["Dy", 0.3008, 0.4859, 0.6555], ["O", 0.6835, 0.8559, 0.6291], ["O", 0.0213, 0.0108, 0.6328], ["O", 0.3886, 0.5392, 0.7912], ["Mg", 0.6355, 0.0275, 0.8213], ["O", 0.3476, 0.6624, 0.9616], ["O", 0.5151, 0.9684, 0.963], ["Dy", 0.0213, 0.3553, 0.8584], ["Dy", 0.5261, 0.894, 0.652], ["Dy", 0.8815, 0.2415, 0.7767], ["O", 0.0854, 0.3453, 0.6863], ["O", 0.5026, 0.4972, 0.9621], ["O", 0.1729, 0.3283, 0.9598], ["Dy", 0.2188, 0.9515, 0.8125], ["Mg", 0.3596, 0.3038, 0.706], ["Dy", 0.384, 0.5218, 0.881], ["O", 0.513, 0.3486, 0.7925], ["O", 0.5336, 0.0584, 0.8519], ["O", 0.4147, 0.2477, 0.6707], ["O", 0.9867, 0.0214, 0.8898], ["Mg", 0.0452, 0.2056, 0.7209], ["O", 0.4765, 0.4987, 0.6305], ["O", 0.18, 0.8519, 0.9592], ["O", 0.8384, 0.1731, 0.6276], ["Dy", 0.3541, 0.314, 0.9366], ["Mg", 0.7882, 0.2931, 0.6477], ["O", 0.3421, 0.1647, 0.8359], ["O", 0.9669, 0.3581, 0.9068], ["Dy", 0.0324, 0.7055, 0.7566], ["O", 0.7494, 0.4624, 0.8562], ["O", 0.5902, 0.8026, 0.6823], ["O", 0.7996, 0.0268, 0.8032], ["O", 0.3432, 0.6792, 0.6333], ["Mg", 0.6729, 0.5747, 0.9403], ["Dy", 0.5673, 0.7079, 0.8242], ["O", 0.3685, 0.9965, 0.7784], ["Dy", 0.5376, 0.1517, 0.6934], ["Dy", 0.9358, 0.0394, 0.8393], ["Dy", 0.5484, 0.1989, 0.7642], ["Dy", 0.7041, 0.9786, 0.7144], ["O", 0.8364, 0.1962, 0.9593], ["O", 0.8919, 0.7176, 0.8973], ["O", 0.669, 0.4089, 0.9255], ["O", 0.018, 0.3885, 0.8114], ["Dy", 0.2025, 0.586, 0.803], ["Dy", 0.5877, 0.5452, 0.7674], ["Mg", 0.0211, 0.9516, 0.7112], ["O", 0.1559, 0.8278, 0.6318], ["O", 0.1719, 0.8464, 0.856], ["O", 0.1641, 0.3168, 0.6292], ["Dy", 0.0222, 0.8618, 0.9323], ["O", 0.4799, 0.4981, 0.8432], ["O", 0.5416, 0.0265, 0.732], ["O", 0.0525, 0.0012, 0.8059], ["O", 0.8293, 0.1473, 0.8585], ["O", 0.681, 0.0908, 0.6757], ["O", 0.4294, 0.3307, 0.8911], ["O", 0.3277, 0.6647, 0.9044], ["O", 0.5257, 0.3247, 0.728], ["Dy", 0.1766, 0.5045, 0.9344], ["O", 0.083, 0.3506, 0.7497], ["O", 0.8426, 0.6972, 0.96], ["O", 0.8007, 0.5933, 0.7546], ["O", 0.6721, 0.199, 0.8008], ["O", 0.8225, 0.648, 0.6335], ["Dy", 0.9307, 0.6893, 0.8531], ["O", 0.9701, 0.4783, 0.6327], ["Dy", 0.5813, 0.2679, 0.8344], ["Dy", 0.3581, 0.8199, 0.8664], ["Dy", 0.799, 0.8078, 0.6616], ["Mg", 0.6344, 0.4622, 0.8884], ["O", 0.3852, 0.9738, 0.6689], ["Dy", 0.1654, 0.5116, 0.7212], ["Mg", 0.5564, 0.6538, 0.7068], ["O", 0.5938, 0.7716, 0.741], ["O", 0.7294, 0.3638, 0.6788], ["O", 0.0236, 0.8437, 0.6794], ["O", 0.0094, 0.5128, 0.9603], ["O", 0.5903, 0.6222, 0.907], ["O", 0.7706, 0.2982, 0.7456], ["Dy", 0.9548, 0.1411, 0.9264], ["Dy", 0.7602, 0.82, 0.8888], ["O", 0.9868, 0.0083, 0.9581], ["Dy", 0.0081, 0.656, 0.6601], ["Dy", 0.3727, 0.0151, 0.9389], ["O", 0.4653, 0.8286, 0.8091], ["O", 0.1714, 0.1403, 0.7037], ["O", 0.2278, 0.0649, 0.9182]]}, "structure_after_r2scan": {"lattice_angstrom": [[9.567, 5.524, 0.0], [-9.567, 5.524, 0.0], [0.0, 0.0, 47.429]], "sites_fractional": [["Ga", 0.9929, 0.4928, 0.5946], ["Ga", 0.1561, 0.8236, 0.5948], ["Ga", 0.0003, 0.9977, 0.5949], ["Ga", 0.1625, 0.3316, 0.5916], ["Ga", 0.3287, 0.6654, 0.5949], ["Ga", 0.3339, 0.1705, 0.5846], ["Ga", 0.4939, 0.5025, 0.5925], ["Ga", 0.6728, 0.8356, 0.5921], ["Ga", 0.5006, 0.0023, 0.5833], ["Ga", 0.6639, 0.3321, 0.5902], ["Ga", 0.8289, 0.6612, 0.5951], ["Ga", 0.8345, 0.1651, 0.5902], ["N", 0.1628, 0.6631, 0.5798], ["N", 0.328, 0.9971, 0.5792], ["N", 0.1642, 0.1641, 0.5779], ["N", 0.3287, 0.5015, 0.5784], ["N", 0.4984, 0.8322, 0.5791], ["N", 0.4983, 0.3374, 0.577], ["N", 0.665, 0.6647, 0.579], ["N", 0.8382, 0.0002, 0.5777], ["N", 0.6671, 0.1667, 0.576], ["N", 0.8314, 0.4995, 0.5784], ["N", 0.9951, 0.8299, 0.5796], ["N", 0.9989, 0.3339, 0.5775], ["Ga", 0.1656, 0.6651, 0.5384], ["Ga", 0.33, 0.9976, 0.5358], ["Ga", 0.1633, 0.1661, 0.5365], ["Ga", 0.3326, 0.5004, 0.5375], ["Ga", 0.4997, 0.8299, 0.5368], ["Ga", 0.5017, 0.3363, 0.536], ["Ga", 0.6676, 0.6661, 0.5379], ["Ga", 0.8347, 0.9999, 0.5372], ["Ga", 0.6694, 0.1688, 0.5354], ["Ga", 0.835, 0.5019, 0.5377], ["Ga", 0.9981, 0.8324, 0.5384], ["Ga", 0.0003, 0.3349, 0.5371], ["N", 0.0, 0.5, 0.5233], ["N", 0.1667, 0.8333, 0.5233], ["N", 0.0, 0.0, 0.5233], ["N", 0.1667, 0.3333, 0.5233], ["N", 0.3333, 0.6667, 0.5233], ["N", 0.3333, 0.1667, 0.5233], ["N", 0.5, 0.5, 0.5233], ["N", 0.6667, 0.8333, 0.5233], ["N", 0.5, 0.0, 0.5233], ["N", 0.6667, 0.3333, 0.5233], ["N", 0.8333, 0.6667, 0.5233], ["N", 0.8333, 0.1667, 0.5233], ["Ga", 0.0, 0.5, 0.4821], ["Ga", 0.1667, 0.8333, 0.4821], ["Ga", 0.0, 0.0, 0.4821], ["Ga", 0.1667, 0.3333, 0.4821], ["Ga", 0.3333, 0.6667, 0.4821], ["Ga", 0.3333, 0.1667, 0.4821], ["Ga", 0.5, 0.5, 0.4821], ["Ga", 0.6667, 0.8333, 0.4821], ["Ga", 0.5, 0.0, 0.4821], ["Ga", 0.6667, 0.3333, 0.4821], ["Ga", 0.8333, 0.6667, 0.4821], ["Ga", 0.8333, 0.1667, 0.4821], ["N", 0.1667, 0.6667, 0.4686], ["N", 0.3333, 1.0, 0.4686], ["N", 0.1667, 0.1667, 0.4686], ["N", 0.3333, 0.5, 0.4686], ["N", 0.5, 0.8333, 0.4686], ["N", 0.5, 0.3333, 0.4686], ["N", 0.6667, 0.6667, 0.4686], ["N", 0.8333, 1.0, 0.4686], ["N", 0.6667, 0.1667, 0.4686], ["N", 0.8333, 0.5, 0.4686], ["N", 0.0, 0.8333, 0.4686], ["N", 1.0, 0.3333, 0.4686], ["Ga", 0.1667, 0.6667, 0.4273], ["Ga", 0.3333, 1.0, 0.4273], ["Ga", 0.1667, 0.1667, 0.4273], ["Ga", 0.3333, 0.5, 0.4273], ["Ga", 0.5, 0.8333, 0.4273], ["Ga", 0.5, 0.3333, 0.4273], ["Ga", 0.6667, 0.6667, 0.4273], ["Ga", 0.8333, 1.0, 0.4273], ["Ga", 0.6667, 0.1667, 0.4273], ["Ga", 0.8333, 0.5, 0.4273], ["Ga", 0.0, 0.8333, 0.4273], ["Ga", 1.0, 0.3333, 0.4273], ["N", 0.0, 0.5, 0.4138], ["N", 0.1667, 0.8333, 0.4138], ["N", 0.0, 0.0, 0.4138], ["N", 0.1667, 0.3333, 0.4138], ["N", 0.3333, 0.6667, 0.4138], ["N", 0.3333, 0.1667, 0.4138], ["N", 0.5, 0.5, 0.4138], ["N", 0.6667, 0.8333, 0.4138], ["N", 0.5, 0.0, 0.4138], ["N", 0.6667, 0.3333, 0.4138], ["N", 0.8333, 0.6667, 0.4138], ["N", 0.8333, 0.1667, 0.4138], ["Ga", 0.0, 0.5, 0.3725], ["Ga", 0.1667, 0.8333, 0.3725], ["Ga", 0.0, 0.0, 0.3725], ["Ga", 0.1667, 0.3333, 0.3725], ["Ga", 0.3333, 0.6667, 0.3725], ["Ga", 0.3333, 0.1667, 0.3725], ["Ga", 0.5, 0.5, 0.3725], ["Ga", 0.6667, 0.8333, 0.3725], ["Ga", 0.5, 0.0, 0.3725], ["Ga", 0.6667, 0.3333, 0.3725], ["Ga", 0.8333, 0.6667, 0.3725], ["Ga", 0.8333, 0.1667, 0.3725], ["N", 0.1667, 0.6667, 0.359], ["N", 0.3333, 1.0, 0.359], ["N", 0.1667, 0.1667, 0.359], ["N", 0.3333, 0.5, 0.359], ["N", 0.5, 0.8333, 0.359], ["N", 0.5, 0.3333, 0.359], ["N", 0.6667, 0.6667, 0.359], ["N", 0.8333, 1.0, 0.359], ["N", 0.6667, 0.1667, 0.359], ["N", 0.8333, 0.5, 0.359], ["N", 0.0, 0.8333, 0.359], ["N", 1.0, 0.3333, 0.359], ["H", 0.3333, 1.0, 0.3375], ["H", 0.1667, 0.1667, 0.3375], ["H", 0.3333, 0.5, 0.3375], ["H", 0.5, 0.8333, 0.3375], ["H", 0.6667, 0.6667, 0.3375], ["H", 0.6667, 0.1667, 0.3375], ["H", 0.8333, 0.5, 0.3375], ["H", 0.0, 0.8333, 0.3375], ["H", 1.0, 0.3333, 0.3375], ["Ga", 0.0051, 0.5031, 0.9989], ["Ga", 0.1697, 0.8332, 0.9982], ["Ga", 0.0026, 0.0028, 0.996], ["Ga", 0.1692, 0.3333, 0.9983], ["Ga", 0.3341, 0.6646, 0.9999], ["Ga", 0.3407, 0.1658, 0.0015], ["Ga", 0.4968, 0.5001, 0.9993], ["Ga", 0.6695, 0.8357, 0.0072], ["Ga", 0.5041, 0.9957, 0.0004], ["Ga", 0.6636, 0.3339, 0.0064], ["Ga", 0.8377, 0.6739, 0.9975], ["Ga", 0.8374, 0.1743, 0.9947], ["N", 0.1686, 0.6686, 0.0134], ["N", 0.3374, 0.9967, 0.0139], ["N", 0.1695, 0.1651, 0.0123], ["N", 0.3327, 0.4984, 0.0141], ["N", 0.5007, 0.8298, 0.0153], ["N", 0.5013, 0.338, 0.0156], ["N", 0.6684, 0.667, 0.0133], ["N", 0.8368, 0.007, 0.0116], ["N", 0.6706, 0.1686, 0.0126], ["N", 0.8345, 0.5032, 0.0122], ["N", 0.0035, 0.8376, 0.0122], ["N", 0.0013, 0.3335, 0.0124], ["Ga", 0.1671, 0.6676, 0.0542], ["Ga", 0.3329, 0.9986, 0.0545], ["Ga", 0.1665, 0.1667, 0.0536], ["Ga", 0.3325, 0.4993, 0.0544], ["Ga", 0.4981, 0.8321, 0.0559], ["Ga", 0.4987, 0.334, 0.056], ["Ga", 0.6667, 0.6646, 0.0549], ["Ga", 0.8368, 0.0039, 0.0541], ["Ga", 0.6678, 0.1654, 0.0546], ["Ga", 0.8356, 0.5024, 0.0545], ["Ga", 0.0013, 0.8349, 0.0534], ["Ga", 0.0006, 0.3334, 0.0534], ["N", 0.0, 0.5, 0.0683], ["N", 0.1667, 0.8333, 0.0683], ["N", 0.0, 0.0, 0.0683], ["N", 0.1667, 0.3333, 0.0683], ["N", 0.3333, 0.6667, 0.0683], ["N", 0.3333, 0.1667, 0.0683], ["N", 0.5, 0.5, 0.0683], ["N", 0.6667, 0.8333, 0.0683], ["N", 0.5, 0.0, 0.0683], ["N", 0.6667, 0.3333, 0.0683], ["N", 0.8333, 0.6667, 0.0683], ["N", 0.8333, 0.1667, 0.0683], ["Ga", 0.0, 0.5, 0.1095], ["Ga", 0.1667, 0.8333, 0.1095], ["Ga", 0.0, 0.0, 0.1095], ["Ga", 0.1667, 0.3333, 0.1095], ["Ga", 0.3333, 0.6667, 0.1095], ["Ga", 0.3333, 0.1667, 0.1095], ["Ga", 0.5, 0.5, 0.1095], ["Ga", 0.6667, 0.8333, 0.1095], ["Ga", 0.5, 0.0, 0.1095], ["Ga", 0.6667, 0.3333, 0.1095], ["Ga", 0.8333, 0.6667, 0.1095], ["Ga", 0.8333, 0.1667, 0.1095], ["N", 0.1667, 0.6667, 0.123], ["N", 0.3333, 1.0, 0.123], ["N", 0.1667, 0.1667, 0.123], ["N", 0.3333, 0.5, 0.123], ["N", 0.5, 0.8333, 0.123], ["N", 0.5, 0.3333, 0.123], ["N", 0.6667, 0.6667, 0.123], ["N", 0.8333, 1.0, 0.123], ["N", 0.6667, 0.1667, 0.123], ["N", 0.8333, 0.5, 0.123], ["N", 0.0, 0.8333, 0.123], ["N", 1.0, 0.3333, 0.123], ["Ga", 0.1667, 0.6667, 0.1643], ["Ga", 0.3333, 1.0, 0.1643], ["Ga", 0.1667, 0.1667, 0.1643], ["Ga", 0.3333, 0.5, 0.1643], ["Ga", 0.5, 0.8333, 0.1643], ["Ga", 0.5, 0.3333, 0.1643], ["Ga", 0.6667, 0.6667, 0.1643], ["Ga", 0.8333, 1.0, 0.1643], ["Ga", 0.6667, 0.1667, 0.1643], ["Ga", 0.8333, 0.5, 0.1643], ["Ga", 0.0, 0.8333, 0.1643], ["Ga", 1.0, 0.3333, 0.1643], ["N", 0.0, 0.5, 0.1778], ["N", 0.1667, 0.8333, 0.1778], ["N", 0.0, 0.0, 0.1778], ["N", 0.1667, 0.3333, 0.1778], ["N", 0.3333, 0.6667, 0.1778], ["N", 0.3333, 0.1667, 0.1778], ["N", 0.5, 0.5, 0.1778], ["N", 0.6667, 0.8333, 0.1778], ["N", 0.5, 0.0, 0.1778], ["N", 0.6667, 0.3333, 0.1778], ["N", 0.8333, 0.6667, 0.1778], ["N", 0.8333, 0.1667, 0.1778], ["Ga", 0.0, 0.5, 0.219], ["Ga", 0.1667, 0.8333, 0.219], ["Ga", 0.0, 0.0, 0.219], ["Ga", 0.1667, 0.3333, 0.219], ["Ga", 0.3333, 0.6667, 0.219], ["Ga", 0.3333, 0.1667, 0.219], ["Ga", 0.5, 0.5, 0.219], ["Ga", 0.6667, 0.8333, 0.219], ["Ga", 0.5, 0.0, 0.219], ["Ga", 0.6667, 0.3333, 0.219], ["Ga", 0.8333, 0.6667, 0.219], ["Ga", 0.8333, 0.1667, 0.219], ["N", 0.1667, 0.6667, 0.2325], ["N", 0.3333, 1.0, 0.2325], ["N", 0.1667, 0.1667, 0.2325], ["N", 0.3333, 0.5, 0.2325], ["N", 0.5, 0.8333, 0.2325], ["N", 0.5, 0.3333, 0.2325], ["N", 0.6667, 0.6667, 0.2325], ["N", 0.8333, 1.0, 0.2325], ["N", 0.6667, 0.1667, 0.2325], ["N", 0.8333, 0.5, 0.2325], ["N", 0.0, 0.8333, 0.2325], ["N", 1.0, 0.3333, 0.2325], ["H", 0.3333, 1.0, 0.254], ["H", 0.1667, 0.1667, 0.254], ["H", 0.3333, 0.5, 0.254], ["H", 0.5, 0.8333, 0.254], ["H", 0.6667, 0.6667, 0.254], ["H", 0.6667, 0.1667, 0.254], ["H", 0.8333, 0.5, 0.254], ["H", 0.0, 0.8333, 0.254], ["H", 1.0, 0.3333, 0.254], ["O", 0.7297, 0.9398, 0.9165], ["O", 0.1843, 0.3446, 0.9046], ["O", 0.8898, 0.9998, 0.6921], ["Dy", 0.8798, 0.901, 0.7794], ["Dy", 0.3312, 0.3222, 0.8169], ["Dy", 0.8392, 0.377, 0.9336], ["O", 0.7013, 0.7006, 0.7907], ["O", 0.0884, 0.6976, 0.8043], ["Dy", 0.6004, 0.4366, 0.6572], ["O", 0.0158, 0.5741, 0.7101], ["O", 0.4694, 0.9418, 0.9055], ["O", 0.8344, 0.7885, 0.846], ["Dy", 0.7921, 0.4268, 0.7217], ["Dy", 0.2355, 0.112, 0.8759], ["O", 0.3632, 0.488, 0.7019], ["O", 0.2228, 0.6533, 0.7568], ["O", 0.6318, 0.2994, 0.6269], ["Dy", 0.4287, 0.83, 0.7623], ["Mg", 0.6601, 0.0189, 0.8824], ["O", 0.4037, 0.1839, 0.9656], ["O", 0.8805, 0.0545, 0.7488], ["O", 0.2604, 0.5702, 0.8493], ["O", 0.1548, 0.2319, 0.8501], ["O", 0.0128, 0.8621, 0.7505], ["Dy", 0.2075, 0.0111, 0.6621], ["O", 0.6831, 0.6114, 0.6888], ["O", 0.5898, 0.8186, 0.8628], ["Dy", 0.5104, 0.8058, 0.9326], ["Dy", 0.9721, 0.1609, 0.6569], ["Dy", 0.2967, 0.479, 0.6557], ["O", 0.6843, 0.8543, 0.6297], ["O", 0.0224, 0.0117, 0.6335], ["O", 0.388, 0.5154, 0.7921], ["Mg", 0.6202, 0.997, 0.8194], ["O", 0.3449, 0.6625, 0.9621], ["O", 0.5213, 0.9657, 0.9636], ["Dy", 0.0471, 0.3548, 0.8632], ["Dy", 0.5299, 0.8955, 0.6528], ["Dy", 0.8827, 0.221, 0.7795], ["O", 0.0802, 0.331, 0.6872], ["O", 0.4964, 0.4874, 0.9616], ["O", 0.1771, 0.3316, 0.9598], ["Dy", 0.2185, 0.9345, 0.8138], ["Mg", 0.3565, 0.296, 0.7078], ["Dy", 0.3796, 0.5002, 0.8814], ["O", 0.5174, 0.3296, 0.7932], ["O", 0.5541, 0.0512, 0.8524], ["O", 0.4069, 0.2432, 0.6717], ["O", 0.9903, 0.9874, 0.8922], ["Mg", 0.0357, 0.1882, 0.7217], ["O", 0.4681, 0.488, 0.6305], ["O", 0.1819, 0.8507, 0.9596], ["O", 0.8254, 0.1661, 0.6278], ["Dy", 0.3387, 0.2961, 0.9369], ["Mg", 0.7823, 0.2927, 0.6475], ["O", 0.3567, 0.1474, 0.8359], ["O", 0.9917, 0.4303, 0.9024], ["Dy", 0.0293, 0.6854, 0.7593], ["O", 0.743, 0.4455, 0.8572], ["O", 0.5951, 0.8085, 0.6834], ["O", 0.8062, 0.0193, 0.8086], ["O", 0.3442, 0.6749, 0.6338], ["Mg", 0.6671, 0.5607, 0.9399], ["Dy", 0.5609, 0.6846, 0.8231], ["O", 0.3651, 0.9803, 0.7793], ["Dy", 0.5302, 0.1446, 0.6934], ["Dy", 0.9434, 0.0296, 0.8436], ["Dy", 0.5422, 0.1753, 0.7641], ["Dy", 0.7016, 0.9826, 0.7172], ["O", 0.8444, 0.201, 0.9561], ["O", 0.8887, 0.6958, 0.8987], ["O", 0.6593, 0.3922, 0.9261], ["O", 0.0246, 0.3671, 0.8147], ["Dy", 0.2056, 0.5649, 0.8037], ["Dy", 0.5914, 0.5154, 0.7673], ["Mg", 0.0163, 0.9386, 0.7142], ["O", 0.1448, 0.8202, 0.6328], ["O", 0.1876, 0.8523, 0.859], ["O", 0.1523, 0.3141, 0.6296], ["Dy", 0.0208, 0.8568, 0.9317], ["O", 0.4839, 0.4815, 0.844], ["O", 0.5178, 0.0079, 0.7305], ["O", 0.0616, 0.9977, 0.8091], ["O", 0.8683, 0.1457, 0.8744], ["O", 0.6811, 0.0914, 0.6766], ["O", 0.4112, 0.3101, 0.8921], ["O", 0.3407, 0.6588, 0.9042], ["O", 0.5273, 0.3134, 0.7292], ["Dy", 0.1761, 0.5063, 0.9339], ["O", 0.0738, 0.3379, 0.7501], ["O", 0.8357, 0.693, 0.9596], ["O", 0.8018, 0.5495, 0.7576], ["O", 0.6722, 0.1763, 0.7996], ["O", 0.8162, 0.6453, 0.6344], ["Dy", 0.932, 0.6654, 0.8561], ["O", 0.9639, 0.475, 0.6327], ["Dy", 0.591, 0.2539, 0.8335], ["Dy", 0.3674, 0.808, 0.867], ["Dy", 0.7939, 0.8056, 0.6636], ["Mg", 0.619, 0.4371, 0.8884], ["O", 0.3824, 0.9716, 0.6678], ["Dy", 0.1662, 0.4984, 0.7214], ["Mg", 0.548, 0.6544, 0.7077], ["O", 0.5787, 0.7747, 0.7407], ["O", 0.7259, 0.3618, 0.6791], ["O", 0.0156, 0.8372, 0.6809], ["O", 0.0092, 0.5129, 0.9607], ["O", 0.5854, 0.5989, 0.9054], ["O", 0.7627, 0.2473, 0.7436], ["Dy", 0.9464, 0.1215, 0.9223], ["Dy", 0.7551, 0.7938, 0.8881], ["O", 0.9883, 0.0062, 0.9574], ["Dy", 0.9953, 0.648, 0.6612], ["Dy", 0.3763, 0.0095, 0.9396], ["O", 0.4571, 0.8061, 0.8083], ["O", 0.1714, 0.127, 0.7072], ["O", 0.2309, 0.0615, 0.9202]]}, "definitions": "The barrier for holes is the channel's valence edge less the insulator's, and that for electrons is the insulator's conduction edge less the channel's. By our own rule, the glass's valence edge passes over one filled level for every 20 anions, which in oxides usually puts it 0.2 to 0.7 eV under the highest, and with nitrogen can put it further. Its conduction edge passes over up to as many empty levels that are spread over fewer than ten atoms.", "notes_on_the_results": {"known_limit": "Against 12 measured cases on GaN and SiC, ten of this method's conduction edges were within about 0.8 eV, as often high as low. MgO's was about 3 eV too low, and that of an oxide of Al and Ti 1.5 eV too high. So a change in the barrier for electrons between insulators was no better than predicting none. Where our DFT code holds a lanthanide's 4f shell in the core, it uses pslibrary's PAW files with an added f projector. That projector was set by agreement with VASP, so a repeat in VASP isn't wholly independent. "}, "run_times": ["r²SCAN and HSE06 on the channel's crystal in our DFT code (4 atoms): 11 s on 16 vCPUs (Intel Xeon).", "melt, quench and vibrations of the glass with PET-MAD, 6 runs (96 atoms): 2,315 to 2,962 s each on 4 vCPUs (AMD EPYC).", "r²SCAN relaxation of the glass in our DFT code, 6 runs (96 atoms): 80 to 726 s each on 16 vCPUs (AMD EPYC, Intel Xeon).", "levels of the glass in our DFT code, once with HSE06 and twice with dielectric-dependent PBE0, 6 runs (96 atoms): 178 to 301 s each on 16 vCPUs (AMD EPYC, Intel Xeon).", "melt and quench of the insulator on the channel with PET-MAD, 10 runs (285 atoms): 971 to 2,263 s each on 16 vCPUs (AMD EPYC, Intel Xeon).", "r²SCAN relaxation of the stack in our DFT code, 10 runs (375 atoms): 327 to 1,827 s each on 16 vCPUs (AMD EPYC, Intel Xeon)."]}